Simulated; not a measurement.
{"what": "The passage of one Pt atom through monolayer 1H-MoS₂ with no defect.", "series": ["Metals through monolayer 1H-MoS₂ with no defect (the metal changes)", "Pt through monolayer 1H-MoS₂ with no defect, under biaxial tension (the strain changes)", "Pt through openings in monolayer 1H-MoS₂ (the opening changes)", "Pt through sheets with no defect (the sheet changes)"], "method": "Plane-wave PAW DFT in our DFT code, with a smooth cutoff about 570 eV, Gaussian smearing of 0.01 eV, a dipole correction and a search for lower electronic states at each minimum and top. Structures, and every value that names no other method, are from r²SCAN+rVV10 on Γ alone, at its own lattice constant. The values of HSE06+rVV10, rev-vdW-DF2, RPBE are single points at those structures, and not their own minima or saddles. HSE06's rVV10 has our DFT code's own fitted damping. RPBE has no dispersion. Each value under energies includes the change that r²SCAN+rVV10 gave on a Γ-centred 3×3 k-mesh. The periodic cell is neutral, with one guest, and the sheet free-standing, with no substrate, metal film or field. Energies are static, with no zero-point or thermal terms, and with collinear spin and no spin–orbit coupling.", "search": "The learned potential PET-MAD-S 1.6 proposed the structures: it dropped the atom on up to ten spots of each face (or of one, where they're alike) and put it at 16 random places in the sheet, all within 2.4 Å of the cell's middle, and relaxed 11 ways through, of which 3 had their minima relaxed in DFT. The minima and tops given here were then relaxed in r²SCAN+rVV10, with every atom free and the cell fixed, the tops by a climbing elastic band. The atom was also dropped on any of the usual sites that those lacked in r²SCAN+rVV10 itself. The path is the lowest over all those hops, which may be joined through copies by symmetry. Hops that looked far lower than the highest weren't climbed. No path was tried on which the atom stays behind in place of one of the sheet's, so a lower route may exist.", "lab_check": "The barriers are unchecked, as we found no measured one for a metal's passage through a known opening. Against related measurements, mostly on supported sheets or bulk crystals, r²SCAN+rVV10 missed two of our marks. Taking a top under the free atom's energy plus 0.3 eV as passable, it gave 4 of 5 reported outcomes (3 of them inferred with DFT's help), but not the only one that was blocked, Au at bilayer silica. For K on graphene it gave a binding 46% (0.46 eV) stronger, and a height just over 7% lower, than those on graphite, against marks of 25% and 7%. It met our marks on 6 bond lengths in graphene's holes (1.2% off on average; 4 are EXAFS fits of N-doped carbon powders) and on adatoms' sites and magnetism (5 of 6 right, but not Co's site).", "known_errors": "The search can miss a lower path or minimum. A second one, with other random starts and twice the effort, moved 5 of 58 random cases' barriers by over 0.1 eV: one down by 0.4 eV (53%), and four up by 8 to 14%. Another learned potential led DFT to a barrier over 0.1 eV lower in 2 of 27 (by 4 to 5%), and to such a deeper minimum in 1 of 28 (by 7% of its binding). Cells about twice as large moved 10 barriers by 0.05 eV on average (1.5% of their mean, but 45% of the smallest), and their binding energies by up to 7%, though the cases that depend most on the k-mesh weren't among them. In 4 cases VASP, on the same structures, differed by up to 0.02 eV in the barrier (at most 8%) and up to 0.13 eV in the binding energy (29% of that one).", "definitions": "A minimum counts if the guest has pulled none of the sheet's atoms from its place, or else only where no other was found. A landing is the lowest such one that an atom dropped from that side relaxed into, which can lie within the sheet, or at which the proposed paths stopped at over 2.1 Å from the middle on that side, if the way from there has the same top. A barrier is the path's top over that landing, so it leaves out the energy to get away again afterwards. The binding energy is the free atom's and the empty sheet's, less that of the deepest minimum that counts, which needn't lie on the path. A height is over the sheet's middle plane, as that lies about the atom. The solid metal is fcc Pt.", "empty_sheet": {"cell": "Mo27S54", "unstrained_lattice_constant_A": 3.172, "faces_are_alike": true, "widest_straight_channel_radius_to_the_nuclei_A": 1.83, "cell_moment_muB": {"r²SCAN+rVV10": 0.0, "HSE06+rVV10": 0.0, "rev-vdW-DF2": 0.0, "RPBE": 0.0}, "highest_filled_and_lowest_empty_level_from_the_upper_vacuum_eV": {"r²SCAN+rVV10": [-6.17, -4.39], "HSE06+rVV10": [-6.45, -4.27]}}, "free_atom_moment_muB": {"r²SCAN+rVV10": 2.0, "HSE06+rVV10": 2.0, "rev-vdW-DF2": 2.0, "RPBE": 2.0}, "energies": {"barrier_from_above_eV": {"r²SCAN+rVV10": 4.61, "HSE06+rVV10": 4.2, "rev-vdW-DF2": 4.68, "RPBE": 5.1}, "binding_energy_eV": {"r²SCAN+rVV10": 3.12, "HSE06+rVV10": 2.88, "rev-vdW-DF2": 3.08, "RPBE": 2.14}, "top_over_the_free_atom_eV": {"r²SCAN+rVV10": 1.5, "HSE06+rVV10": 1.31, "rev-vdW-DF2": 1.6, "RPBE": 2.96}, "deepest_minimum_over_the_solid_metal_eV": {"r²SCAN+rVV10": 2.99}, "top_over_the_solid_metal_eV": {"r²SCAN+rVV10": 7.61}}, "agreement": {"barrier_from_above": "The 4 functionals span 0.90 eV (20% of r²SCAN+rVV10's value), and agree on the sign.", "binding_energy": "The 4 functionals span 0.98 eV (31% of r²SCAN+rVV10's value), and agree on the sign.", "top_over_the_free_atom": "The 4 functionals span 1.65 eV (110% of r²SCAN+rVV10's value), and agree on the sign."}, "rates": {"about": "log₁₀ of the passages a second of an atom at the upper landing, by Arrhenius's law with an assumed, and not calculated, attempt frequency of 10¹³ per second. It leaves out getting away on the far side, and the atom's leaving by easier ways.", "at_100_C": {"r²SCAN+rVV10": -49.3, "HSE06+rVV10": -43.7, "rev-vdW-DF2": -50.2, "RPBE": -55.9, "spread_in_decades": 12.2}, "at_400_C": {"r²SCAN+rVV10": -21.5, "HSE06+rVV10": -18.4, "rev-vdW-DF2": -22.0, "RPBE": -25.2, "spread_in_decades": 6.7}}, "landing_from_above": {"height_A": 2.7, "nearest_neighbours_A": {"S": [2.28, 2.28, 2.28], "Mo": [2.71]}, "guest_hirshfeld_moment_muB": 0.0, "guest_bader_charge_e": 0.09, "largest_move_of_a_sheet_atom_A": 0.18, "cell_moment_muB": {"r²SCAN+rVV10": 0.0, "HSE06+rVV10": 0.0, "rev-vdW-DF2": 0.0, "RPBE": 0.0}, "highest_filled_and_lowest_empty_level_from_the_upper_vacuum_eV": {"r²SCAN+rVV10": [-5.84, -4.25], "HSE06+rVV10": [-6.16, -4.13]}}, "top_of_the_path": {"height_A": 0.23, "nearest_neighbours_A": {"S": [2.25, 2.31, 2.38], "Mo": [2.41, 2.6, 2.73, 3.1]}, "guest_hirshfeld_moment_muB": 0.16, "guest_bader_charge_e": -0.08, "sheet_bonds_opened": ["Mo–S from 2.40 to 4.29 Å", "Mo–S from 2.40 to 3.87 Å"], "sheet_bonds_made": ["Mo–S from 3.98 to 2.50 Å", "Mo–S from 3.98 to 2.53 Å"], "largest_move_of_a_sheet_atom_A": 1.52, "cell_moment_muB": {"r²SCAN+rVV10": 0.0, "HSE06+rVV10": 0.0, "rev-vdW-DF2": 0.0, "RPBE": 0.0}, "highest_filled_and_lowest_empty_level_from_the_upper_vacuum_eV": {"r²SCAN+rVV10": [-5.23, -4.92], "HSE06+rVV10": [-5.5, -4.75]}, "energy_of_bending_the_sheet_alone_eV": 7.44}, "path": {"about": "From above to below, in r²SCAN+rVV10, without the finer mesh. Energies count from the landing from above, and the images' include the smearing's entropy.", "steps": [{"minimum_eV": 0.0, "height_A": 2.7, "nearest_neighbours_A": {"S": [2.28, 2.28, 2.28], "Mo": [2.71]}}, {"hop": "climbed", "top_eV": 4.58, "images_height_A": [2.7, 2.7, 2.27, 1.74, 1.24, 0.78, 0.56, 0.23, -0.0], "images_eV": [0.0, 0.0, 1.09, 2.57, 3.33, 4.27, 4.31, 4.62, 4.3], "images_cell_moment_muB": [0, 0, 0, 0, 0, 0, 0, 0, 0]}, {"minimum_eV": 4.3, "height_A": -0.0, "nearest_neighbours_A": {"S": [2.27, 2.27, 2.4, 2.4], "Mo": [2.38, 2.58, 2.64]}}, {"hop": "climbed", "top_eV": 4.58, "images_height_A": [-0.0, -0.23, -0.5, -0.82, -1.15, -1.77, -2.18, -2.58, -2.7], "images_eV": [4.3, 4.62, 4.33, 4.35, 3.55, 2.5, 1.32, 0.36, 0.0], "images_cell_moment_muB": [0, 0, 0, 0, 0, 0, 0, 0, 0]}, {"minimum_eV": 0.0, "height_A": -2.7, "nearest_neighbours_A": {"S": [2.28, 2.28, 2.28], "Mo": [2.71]}}], "higher_paths_tops_eV": [4.83, 5.44]}, "structures": {"about": "Cartesian positions in Å, from r²SCAN+rVV10, of the guest and of 24 of the sheet's atoms about its way.", "cell": [[14.276, 8.242, 0.0], [-14.276, 8.242, 0.0], [0.0, 0.0, 17.0]], "empty": ["Mo 3.17 1.83 0.00", "S -3.17 3.66 1.56", "S -3.17 3.66 -1.56", "Mo 0.00 1.83 0.00", "S 1.59 0.92 1.56", "S 1.59 0.92 -1.56", "Mo -1.59 4.58 0.00", "S 0.00 3.66 1.56", "S 0.00 3.66 -1.56", "Mo 1.59 4.58 0.00", "S 3.17 3.66 1.56", "S 3.17 3.66 -1.56", "Mo -1.59 -0.92 0.00", "S 0.00 -1.83 1.56", "S 0.00 -1.83 -1.56", "Mo 1.59 -0.92 0.00", "S 3.17 -1.83 -1.56", "S -3.17 -1.83 1.56", "S -3.17 -1.83 -1.56", "S -4.76 0.92 1.56", "S -4.76 0.92 -1.56", "Mo -3.17 1.83 0.00", "S -1.59 0.92 1.56", "S -1.59 0.92 -1.56"], "landing_from_above": ["Pt 0.00 1.83 2.78", "Mo 3.19 1.83 0.02", "S -3.19 3.67 1.57", "S -3.17 3.66 -1.54", "Mo 0.00 1.83 0.08", "S 1.72 0.84 1.66", "S 1.56 0.93 -1.49", "Mo -1.60 4.60 0.02", "S 0.00 3.81 1.66", "S 0.00 3.64 -1.49", "Mo 1.60 4.60 0.02", "S 3.19 3.67 1.57", "S 3.17 3.66 -1.54", "Mo -1.59 -0.94 0.02", "S 0.00 -1.85 1.57", "S 0.00 -1.82 -1.54", "Mo 1.59 -0.94 0.02", "S 3.17 -1.83 -1.56", "S -3.19 -1.86 1.56", "S -3.17 -1.83 -1.56", "S -4.79 0.91 1.56", "S -4.75 0.92 -1.56", "Mo -3.19 1.83 0.02", "S -1.72 0.84 1.66", "S -1.56 0.93 -1.49"], "top_of_the_path": ["Pt -0.97 2.07 0.31", "Mo 3.65 1.55 -0.04", "S -3.28 3.67 1.58", "S -3.24 3.62 -1.48", "Mo 1.39 2.45 0.00", "S 1.99 0.79 1.59", "S 1.91 0.81 -1.61", "Mo -1.64 4.70 0.03", "S -0.02 3.80 1.64", "S 0.01 3.80 -1.54", "Mo 1.53 4.93 -0.03", "S 3.09 3.56 1.45", "S 3.07 3.58 -1.53", "Mo -1.74 -0.92 0.11", "S 0.01 -1.72 1.58", "S -0.04 -1.68 -1.47", "Mo 1.72 -0.93 0.01", "S 3.26 -1.88 -1.57", "S -3.32 -1.90 1.60", "S -3.26 -1.83 -1.52", "S -5.06 0.81 1.64", "S -4.98 0.84 -1.56", "Mo -3.55 1.72 0.10", "S -2.09 0.73 1.82", "S -1.87 0.88 -1.39"]}, "run_times": ["relaxation with r²SCAN+rVV10 in our DFT code (3 atoms): 6 s on 8 vCPUs (AMD EPYC).", "starting structures, relaxed by the learned potential PET-MAD-S 1.6 (81 atoms): 48 s on 4 vCPUs (AMD EPYC).", "r²SCAN+rVV10 relaxations in our DFT code, with searches for lower electronic states, 13 runs (81 to 82 atoms): 88 to 337 s each on 16 vCPUs (AMD EPYC).", "a search for resting places and paths, by the learned potential PET-MAD-S 1.6 (82 atoms): 2,036 s on 8 vCPUs (AMD EPYC).", "r²SCAN+rVV10 climbing elastic band in our DFT code, with a search for lower electronic states at its top, 5 runs (82 atoms): 1,003 to 1,449 s each on 16 vCPUs (AMD EPYC).", "single points in our DFT code, with searches for lower electronic states, by r²SCAN+rVV10, rev-vdW-DF2, RPBE, 4 runs (1 to 82 atoms): 229 to 1,431 s each on 16 vCPUs (AMD EPYC).", "HSE06+rVV10 single point in our DFT code, started from r²SCAN+rVV10's, with searches for lower electronic states, 4 runs (1 to 82 atoms): 42 to 54 s each on one H200.", "single points in our DFT code, with searches for lower electronic states, by r²SCAN+rVV10 (81 atoms): 233 s on 16 vCPUs (AMD EPYC).", "r²SCAN+rVV10 relaxation of the solid metal in our DFT code (1 atoms): 10 s on 8 vCPUs (AMD EPYC)."]}